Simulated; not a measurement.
{"formula": "ZnNiMnF6", "space_group": "P-31c", "property": "orbital make-up of the electronic states", "method": {"name": "r²SCAN+U (U = 2.4 eV on Ni and 1.7 eV on Mn), with Löwdin's projections of the states", "program": "our DFT code", "known_error": "In our tests on eleven compounds of Cr to Ni, VASP's U, which acts on other orbitals than our DFT code's, gave the d states 1 to 9 points more of the valence edge, in one made the lowest empty state another band's, and moved the d states' centre up by up to 0.4 eV and the anion's p down by up to 0.6 in the five where those were compared, while another choice of orbitals often changes a share by 10 to 60% of itself."}, "notes": ["Our DFT code projects the states on free atoms' orbitals, made orthogonal by Löwdin's method, and our own script averages over energy, so counts and shares are approximate.", "A shell's centre is the mean energy of the middle 80% of its filled states, over all its element's atoms, and its marks are the means around their 10% and 90% points. Its count includes its share of the bonds, so a formally empty shell has one too.", "What a shell has below the lowest energy that is counted, as in the 2s bands of N, O and F, is left out, so its count can be short.", "In our tests against measurement (in arXiv:1505.05245 and arXiv:2007.11150), r²SCAN put the d states of Zn and Cd 1.6 to 3.2 eV too high.", "Energies are from the valence-band top, and states are counted down to −12 eV, or −17 for Zn 3d. A shell may have gaps between its marks, so its centre is a mean and needn't be a level. Weight in a distant band can pull a mark far out, and the centre too.", "The U lowers the filled states of the shell that it acts on and raises the empty ones, so these figures depend on its size.", "The shares of the highest filled and the lowest empty state are means over any states that are degenerate with them. Those within 0.3 eV can differ, since a flatter band nearby can outweigh that state.", "The remaining notes are on the crystal's structure and ground state.", "In our tests on five chlorides and bromides, the gap in r²SCAN with a U was up to 1.5 eV too narrow. We have tested no fluoride, whose gap may be several eV too narrow.", "r²SCAN+U can choose the wrong magnetic order, or give one to a crystal that really has none."], "caution": "Some of these results are doubtful; see the notes after them.", "values": {"filled_shells": {"Zn 3d": {"electrons_per_atom": 10.0, "centre_eV": -4.36, "lower_mark_eV": -6.0, "upper_mark_eV": -2.3}, "Ni 3d": {"electrons_per_atom": 8.2, "centre_eV": -2.76, "lower_mark_eV": -6.0, "upper_mark_eV": -1.5}, "Mn 3d": {"electrons_per_atom": 5.1, "centre_eV": -1.57, "lower_mark_eV": -4.7, "upper_mark_eV": -0.2}, "F 2p": {"electrons_per_atom": 5.8, "centre_eV": -4.29, "lower_mark_eV": -6.2, "upper_mark_eV": -2.1}}, "shares_within_0.3_eV_of_the_valence_band_top_percent": {"Mn 3d": 66, "F 2p": 27, "Ni 3d": 3, "Zn 3d": 2, "the rest": 2}, "shares_within_0.3_eV_of_the_conduction_band_bottom_percent": {"F 2p": 3, "Ni 3d": 1, "the rest": 96}, "shares_of_the_highest_filled_state_percent": {"Mn 3d": 61, "F 2p": 31, "Zn 3d": 3, "Ni 3d": 3, "the rest": 1}, "shares_of_the_lowest_empty_state_percent": {"F 2p": 1, "the rest": 99}, "other_spins_edge_below_the_valence_band_top_eV": 1.5, "other_spins_edge_above_the_conduction_band_bottom_eV": 0.37, "top_and_bottom_have_opposite_spins": false}, "structure": {"cell": {"a": 5.171, "c": 9.19}, "sites": [["Zn", "2c", "1/3", "2/3", 0.25], ["Ni", "2d", "2/3", "1/3", 0.25], ["Mn", "2b", 0, 0, 0], ["F", "12i", 0.003, 0.3434, 0.632]], "relaxed_in": "r²SCAN+U (U = 2.4 eV on Ni and 1.7 eV on Mn)", "starting_structure": "a calculated one from the Alexandria database"}, "ground_state": {"method": "r²SCAN+U", "program": "our DFT code", "energy_above_hull_meV_per_atom": 10, "magnetic_order": "ferrimagnetic"}, "notes_on_the_results": {"notes": ["The rest of the states lies in shells that aren't named, such as most elements' outer s, or in no orbital, as between the atoms. At the conduction-band bottom it is so large that the named shells are a poor description. Most metals' empty p shells aren't projected on, so their neighbours' counts and shares take in part of that weight."]}, "run_times": {"this_property": ["Our DFT code, r²SCAN+U single point with density of states (18 atoms, 108 k-points, 1,014-point k-mesh for the density of states, spin-polarised): 31 s on 16 vCPUs (AMD EPYC)."]}}